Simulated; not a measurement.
{"formula": "CdI2", "space_group": "P3m1", "property": "infrared spectrum", "method": {"name": "r²SCAN+rVV10, from the harmonic vibrations at Γ and the Born charges, with the response to a field in r²SCAN", "program": "dft", "known_error": "In our tests of r²SCAN on 200 measured infrared and Raman lines of 41 crystals, half of the frequencies were within 1.6% and nine in ten within 7%, soft ones worst, but no intensity was compared with a measurement."}, "notes": ["By symmetry, the optical modes are 8A1 + 8E, seen in both Raman and infrared spectra.", "Only a few kinds of bond are examined in naming a mode's motion, so it may also stretch others.", "The lines are at their harmonic, transverse frequencies. Stability away from Γ wasn't calculated. Intensities are areas, averaged over directions and for a mole of the formula as it's written. A relative one has the largest as 100. Brackets give the direction of the field that is absorbed. Only the main shares of the kinetic energy are given.", "The values leave out spin–orbit coupling.", "The remaining notes are on the crystal's structure and ground state.", "The gap of a halide in r²SCAN+rVV10 is typically 25 to 35% too narrow, by our tests.", "With spin–orbit coupling a gap in r²SCAN+rVV10 is usually too narrow, so it needn't be nearer the real one than the gap without."], "caution": "Some of these results are doubtful; see the notes after them.", "values": {"infrared_active_lines": 16, "strongest_line_cm-1": 85, "its_intensity_km_per_mol": 213, "total_intensity_km_per_mol": 251, "highest_polar_longitudinal_frequency_cm-1": 150, "lines": [{"frequency_cm-1": 14, "symmetry": "E (⊥ c)", "relative_intensity": 0, "raman_active": true, "kinetic_energy": "I 67%, Cd 33%"}, {"frequency_cm-1": 14, "symmetry": "E (⊥ c)", "relative_intensity": 0, "raman_active": true, "kinetic_energy": "I 67%, Cd 33%"}, {"frequency_cm-1": 28, "symmetry": "A1 (∥ c)", "relative_intensity": 0, "raman_active": true, "kinetic_energy": "I 68%, Cd 32%"}, {"frequency_cm-1": 28, "symmetry": "A1 (∥ c)", "relative_intensity": 0, "raman_active": true, "kinetic_energy": "I 68%, Cd 32%"}, {"frequency_cm-1": 53, "symmetry": "E (⊥ c)", "relative_intensity": 0, "raman_active": true, "kinetic_energy": "I 100%"}, {"frequency_cm-1": 53, "symmetry": "E (⊥ c)", "relative_intensity": 0, "raman_active": true, "kinetic_energy": "I 99%"}, {"frequency_cm-1": 57, "symmetry": "E (⊥ c)", "relative_intensity": 0, "raman_active": true, "kinetic_energy": "I 100%"}, {"frequency_cm-1": 85, "symmetry": "E (⊥ c)", "relative_intensity": 100, "raman_active": true, "kinetic_energy": "Cd 69%, I 31%", "motion": "stretches Cd–I"}, {"frequency_cm-1": 87, "symmetry": "E (⊥ c)", "relative_intensity": 0, "raman_active": true, "kinetic_energy": "Cd 67%, I 33%", "motion": "stretches Cd–I"}, {"frequency_cm-1": 87, "symmetry": "E (⊥ c)", "relative_intensity": 0, "raman_active": true, "kinetic_energy": "Cd 66%, I 34%", "motion": "stretches Cd–I"}, {"frequency_cm-1": 108, "symmetry": "A1 (∥ c)", "relative_intensity": 0, "raman_active": true, "kinetic_energy": "I 100%"}, {"frequency_cm-1": 108, "symmetry": "A1 (∥ c)", "relative_intensity": 0, "raman_active": true, "kinetic_energy": "I 100%"}, {"frequency_cm-1": 112, "symmetry": "A1 (∥ c)", "relative_intensity": 0, "raman_active": true, "kinetic_energy": "I 100%"}, {"frequency_cm-1": 135, "symmetry": "A1 (∥ c)", "relative_intensity": 17, "raman_active": true, "kinetic_energy": "Cd 69%, I 31%", "motion": "stretches Cd–I"}, {"frequency_cm-1": 150, "symmetry": "A1 (∥ c)", "relative_intensity": 0, "raman_active": true, "kinetic_energy": "Cd 68%, I 32%", "motion": "stretches Cd–I"}, {"frequency_cm-1": 150, "symmetry": "A1 (∥ c)", "relative_intensity": 0, "raman_active": true, "kinetic_energy": "Cd 67%, I 33%", "motion": "stretches Cd–I"}]}, "structure": {"cell": {"a": 4.247, "c": 20.684}, "sites": [["Cd", "1a", 0, 0, 0], ["Cd", "1a", 0, 0, 0.3334], ["Cd", "1b", "1/3", "2/3", 0.6666], ["I", "1a", 0, 0, 0.5835], ["I", "1b", "1/3", "2/3", 0.2503], ["I", "1b", "1/3", "2/3", 0.9169], ["I", "1c", "2/3", "1/3", 0.0832], ["I", "1c", "2/3", "1/3", 0.4165], ["I", "1c", "2/3", "1/3", 0.7498]], "relaxed_in": "r²SCAN+rVV10", "starting_structure": "a calculated one from the Materials Project"}, "ground_state": {"method": "r²SCAN+rVV10", "program": "dft", "energy_above_hull_meV_per_atom": 0, "magnetic_order": "none"}, "notes_on_the_results": {"notes": ["The Born charges, as means over directions and each element's atoms, are 2.53 for Cd and −1.26 for I. A line's dipole needn't follow from the mean Born charges, since their principal values run from 1.72 to 2.93 for Cd and from −1.48 to −0.86 for I.", "The lowest vibration at Γ, at 14 cm⁻¹, is too near zero to tell whether the crystal would distort."]}, "run_times": {"this_property": ["r²SCAN+rVV10 finite-difference Γ-point phonons with their ground state (9 atoms, 98 k-points): 1.8 min on 16 vCPUs (Intel Xeon).", "r²SCAN DFPT permittivity and Born charges with their ground state (9 atoms, 98 k-points, further k-points of its own for the field's response): 47 s on 16 vCPUs (AMD EPYC).", "Together these used 41 vCPU-minutes."]}}